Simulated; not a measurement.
{"formula": "Zr12Zn3Al", "space_group": "P4/mmm", "property": "electric field gradients and quadrupole couplings", "method": {"name": "r²SCAN", "program": "dft", "known_error": "In our tests on 74 crystals, 83 quadrupole couplings of various elements lay typically 10% from the measured ones, and within 25% four times in five, though small ones can be far off."}, "notes": ["The gradients are for atoms at rest. Vzz is the tensor's principal value of largest size. A coupling is the size of eQVzz/h, for the isotope's tabulated quadrupole moment Q (Stone, IAEA, INDC(NDS)-0833, 2021). A site's number counts its element's sites in the structure's order."], "caution": "Some of these results are doubtful; see the notes after them.", "structure": {"cell": {"a": 4.352, "c": 17.401}, "sites": [["Zr", "1a", 0, 0, 0], ["Zr", "1b", 0, 0, 0.5], ["Zr", "2g", 0, 0, 0.2487], ["Zr", "4i", 0, 0.5, 0.1248], ["Zr", "4i", 0, 0.5, 0.3746], ["Zn", "1c", 0.5, 0.5, 0], ["Zn", "2h", 0.5, 0.5, 0.2486], ["Al", "1d", 0.5, 0.5, 0.5]], "relaxed_in": "r²SCAN", "starting_structure": "a calculated one from the Alexandria database"}, "values": {"sites": {"Zr1": {"Vzz_1e21_V_per_m2": 4.06, "asymmetry": 0.0, "isotope": "91Zr", "quadrupole_coupling_size_MHz": 17.3, "highest_NQR_line_MHz": 5.19}, "Zr2": {"Vzz_1e21_V_per_m2": 2.33, "asymmetry": 0.0, "isotope": "91Zr", "quadrupole_coupling_size_MHz": 9.93, "highest_NQR_line_MHz": 2.98}, "Zr3": {"Vzz_1e21_V_per_m2": 4.0, "asymmetry": 0.0, "isotope": "91Zr", "quadrupole_coupling_size_MHz": 17.0, "highest_NQR_line_MHz": 5.11}, "Zr4": {"Vzz_1e21_V_per_m2": 4.02, "asymmetry": 0.1, "isotope": "91Zr", "quadrupole_coupling_size_MHz": 17.1, "highest_NQR_line_MHz": 5.12}, "Zr5": {"Vzz_1e21_V_per_m2": 3.3, "asymmetry": 0.04, "isotope": "91Zr", "quadrupole_coupling_size_MHz": 14.1, "highest_NQR_line_MHz": 4.21}, "Zn1": {"Vzz_1e21_V_per_m2": 0.04}, "Zn2": {"Vzz_1e21_V_per_m2": 0.14, "asymmetry": 0.0, "isotope": "67Zn", "quadrupole_coupling_size_MHz": 0.413, "highest_NQR_line_MHz": 0.124}, "Al": {"Vzz_1e21_V_per_m2": -0.12, "asymmetry": 0.0, "Vzz_axis": "along c", "isotope": "27Al", "quadrupole_coupling_size_MHz": 0.426, "highest_NQR_line_MHz": 0.128}}}, "ground_state": {"method": "r²SCAN", "program": "dft", "energy_above_hull_meV_per_atom": 24, "magnetic_order": "none"}, "notes_on_the_results": {"notes": ["By Löwdin's projections, Al's p orbital along the axis of Vzz holds 0.91 electrons, and the two across it 0.87 each on average. These counts move charge from anions to cations, so they compare only between sites with like neighbours, and to about 0.03 electron. In our tests an imbalance of under 0.2 electron followed the gradient poorly.", "At Zr1, Zr2, Zr3, Zr4, Zr5, Zn1 and Zn2, a coarser mesh of k-points may change the gradient by up to a quarter, or by 0.04 × 10²¹ V/m² where it is small.", "At Zn1 the asymmetry comes out as 0.00, and 67Zn's coupling and highest NQR line as 0.113 and 0.034 MHz. Only Vzz is given as a value, and it shows only that the gradient is near zero, since in a metal so small a one may be mostly the k-mesh's noise."]}, "run_times": {"this_property": ["r²SCAN single point with electric field gradients (16 atoms, 576 k-points): 16 s on 16 vCPUs (AMD EPYC).", "r²SCAN single point with electric field gradients (16 atoms, 256 k-points): 29 s on 4 vCPUs (AMD EPYC).", "r²SCAN single point (16 atoms, 676 k-points): 25 s on 16 vCPUs (AMD EPYC).", "Together these used 13 vCPU-minutes."]}}